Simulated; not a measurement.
{"formula": "SrFeRuO6", "space_group": "P312", "property": "effective masses", "method": {"name": "r²SCAN+U without spin–orbit coupling or phonons, as the bare bands' conductivity masses, averaged over each edge's carriers at 300 K", "program": "The DFT code and BoltzTraP2 26.3.1"}, "notes": ["A carrier's mass is the harmonic mean over directions.", "The distance to the next band is the least at one k-point, among the states within 0.1 eV of the edge.", "The moments are held in their order, which a real crystal may have lost at 300 K. Another order, even of nearly the same energy, can halve or double a heavy mass.", "Values are capped at 50 mₑ. A heavier mass is only rough, and the interpolation's noise can make it far too light.", "These masses can depend strongly on the U, and with the same U two codes differed by a quarter in one of our tests. Real carriers in such a crystal may hop as small polarons, which are left out.", "The remaining notes are on the crystal's structure and ground state.", "r²SCAN+U can choose the wrong magnetic order, or give one to a crystal that really has none."], "caution": "Some of these results are doubtful; see the notes after them.", "values": {"electron_mass_mₑ": 7.0, "electron_masses_by_direction_mₑ": {"in the ab plane": 4.7, "along c": "over 50"}, "electron_density_of_states_mass_mₑ": 10, "effective_density_of_conduction_states_at_300_K_per_cm3": 8.1e+20, "distance_to_the_next_conduction_band_of_its_spin_eV": 0.22, "hole_mass_mₑ": 1.9, "hole_masses_by_direction_mₑ": {"in the ab plane": 1.3, "along c": 43}, "hole_density_of_states_mass_mₑ": 3.7, "effective_density_of_valence_states_at_300_K_per_cm3": 1.8e+20, "distance_to_the_next_valence_band_of_its_spin_eV": 0.46}, "structure": {"cell": {"a": 5.055, "c": 5.324}, "sites": [["Sr", "1a", 0, 0, 0], ["Fe", "1d", "1/3", "2/3", 0.5], ["Ru", "1f", "2/3", "1/3", 0.5], ["O", "6l", 0.3749, -0.0121, 0.6965]], "relaxed_in": "r²SCAN+U (U = 2.5 eV on Fe)", "starting_structure": "a calculated one from the Alexandria database"}, "ground_state": {"method": "r²SCAN+U", "program": "dft", "energy_above_hull_meV_per_atom": 74, "magnetic_order": "antiferromagnetic"}, "notes_on_the_results": {"notes": ["Electrons: 4.70 mₑ in the ab plane and 390 along c, with a harmonic mean of 7.01. Their density-of-states mass, with all bands and valleys, is 10.1 mₑ. At the edge's own wavevector, the next band of its spin lies 0.29 eV higher. Among the states within 0.1 eV of the edge, that vertical distance falls to about 0.22 eV.", "The gap of these bands, 0.53 eV, is well under HSE06's, 1.67, but HSE06 can overstate the gaps of such compounds, so either may be the nearer.", "The real crystal may be a metal, without these band edges.", "The magnetic cell is twice as large as the crystal's primitive cell. That folds the bands, so the next band can be the same one, brought from another wavevector.", "The remaining notes are on the crystal's structure and ground state.", "The crystal has moments on Ru, which has no U, and in our tests on such compounds the gap in r²SCAN+U was typically a third of HSE06's.", "The ground state leaves out spin–orbit coupling, which is strong on Ru, and can change or remove the moments, and with them the order and any gap."], "on_the_method": {"known_error": "We have no test on magnets or on bands as narrow as its electrons', whose masses depend strongly on the functional and the U, and whose real carriers often hop as small polarons."}}, "run_times": {"this_property": ["r²SCAN+U single point with band energies, 6 runs (18 atoms, 256 k-points, spin-polarised): from 14 s (bands at 2 k-points) to 78 s (bands at 320 k-points) on 16 vCPUs (AMD EPYC), summing to 4.0 min.", "BoltzTraP2, band interpolation and Boltzmann transport (18 atoms, 8 bands, 195 irreducible k-points): 8 s on 4 vCPUs (AMD EPYC).", "Together these used 65 vCPU-minutes."]}}